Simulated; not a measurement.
{"step": "C2H2* + O* → CHC* + OH*", "face": "Ru(0001)", "about": "Part of a network of reactions for the thermal atomic layer deposition of Ru on itself. The slab was cut from the crystal at rev-vdW-DF2's lattice (a = 2.711, c = 4.276 Å), and is 6.4 Å thick, with its lowest 50% of atoms held. In rev-vdW-DF2's tests of this slab with Cl, CO and an adatom, a finer k-mesh than the energies' moved an energy of adsorption by up to 0.01 eV (0.5%), a wider cell (where the site was the same) by 0.01 eV (0.6%), and more held layers by 0.07 eV (3.3%), where the percentages are of those energies' mean size.", "method": "Plane-wave PAW DFT in our DFT code. rev-vdW-DF2 made the structures and vibrations, from starts that learned potentials proposed, and r²SCAN+rVV10, optB88-vdW and RPBE are single points on those structures. optB88-vdW is close kin to rev-vdW-DF2, so their agreement shows little, and RPBE has no dispersion, so it binds large fragments too weakly. A star marks what is adsorbed. Each fragment is alone in its cell on a clean face, where a film that grows is crowded and rough. Energies are electronic, with no zero-point energy unless they say so. The slab is Ru64, with its lowest 32 atoms held, in a cell of 1.02 nm² by 22.5 Å, with a dipole correction. Its k-mesh is 2×2 shifted for structures and 3×3 shifted for energies, which are extrapolated from a Gaussian smearing of 0.2 eV. Each energy had a search for lower electronic states. rev-vdW-DF2's also tested for a magnet, and the other methods have spin only where it found one. Wavenumbers are with the slab held still, so by the reduced mass the stretch of a bond to one of its atoms is too low, by up to about half where that atom is much the lighter. Reactants and products are each at their lowest found, and apart, from runs that aren't among those timed here. Atoms count as bonded within 1.22 times the sum of their covalent radii plus 0.1 Å, and hollows of different stacking aren't told apart.", "search": "The learned potential PET-MAD began 18 scans and 40 guesses with the bonds half made, and refined the lowest, which it also tried at 24 other places. Another learned potential climbed from 32 copies of the lowest tops. DFT tried 2 of the lowest paths, and a lower one may exist. Moves between sites and conformers are taken to be faster than the step. One calculator jumped between all these structures, which is the likely cause of any warning on its trajectory's energy.", "known_errors": ["Against 15 barriers of small molecules on Ru, Rh, Ir and NiAl, derived from measurements (three are those of functionals that match molecular beams, one of them RPBE), the mean absolute error was 0.41 eV (46% of the mean size) in rev-vdW-DF2, 0.50 (55%) in r²SCAN+rVV10, 0.35 (39%) in optB88-vdW and 0.16 (18%) in RPBE. On average rev-vdW-DF2 put the 7 from the gas 0.56 eV (77%) too low, the 5 splittings on the surface 0.29 eV (31%) too low and the 3 recombinations 0.28 eV (22%) too high. In rev-vdW-DF2, 29 differences between them of over 0.2 eV (0.87 on average) were 58% off, and 86% had the right sign. So rev-vdW-DF2 missed our pass mark (0.2 eV and 25%, with differences under 50% off and 85% right in sign). RPBE met it. Trends between faces are barely tested. No measured case had a halogen, a precursor or a large ligand, or was on Mo or a silicide.", "A random 162 steps were searched again on PET-MAD alone, about three times as hard and from another seed. In rev-vdW-DF2 its top was over 0.1 eV lower (about 14% of a typical barrier) in 24, and that much higher in 11. Only 10 of the lower ones were converged saddles that lead to the products, and those were at most 0.5 eV lower.", "As a test of the program alone, VASP made r²SCAN+rVV10 single points on the same structures for 1099 steps of smaller fragments without spin. Its barriers differed from our DFT code's by a mean 0.004 eV (0.6% of their mean size), and by at most 0.03."], "outcome": "The top is a saddle that was converged on DFT's forces, with a negative curvature along its mode. DFT relaxations from its two sides gave the structures before and after it. Those could stop at 0.05 eV/Å, so either may be a shelf and no true minimum.", "top_above_the_reactants_eV": {"rev-vdW-DF2": 1.82, "r²SCAN+rVV10": 1.92, "optB88-vdW": 1.88, "RPBE": 1.84, "range": "0.10 eV, 5% of their mean size (0.10 eV without RPBE)"}, "reaction_energy_eV": {"rev-vdW-DF2": 0.66, "r²SCAN+rVV10": 0.65, "optB88-vdW": 0.68, "RPBE": 0.66, "range": "0.03 eV, 5% of their mean size (0.03 eV without RPBE)", "signs": "agree"}, "rates": {"about": "By transition-state theory, at kT/h over the highest in free energy of the top and the two sides, with no tunnelling, diffusion or count of equivalent paths. Where two fragments meet, a constant is per site, and is to be multiplied by both coverages. The adsorbate's atoms vibrate harmonically on a rigid slab, with imaginary modes and those under 50 cm⁻¹ raised to that, which understates the entropy of what is loosely bound.", "°C": [200, 300, 400], "forward": {"rev-vdW-DF2_zero_point_change_to_the_top_eV": -0.16, "rev-vdW-DF2_prefactor_over_the_top_at_300_°C_per_s": "1.5e+13", "log10_rate_constant_per_s": {"rev-vdW-DF2": [-4.7, -1.5, 0.8], "r²SCAN+rVV10": [-5.7, -2.3, 0.0], "optB88-vdW": [-5.2, -1.9, 0.4], "RPBE": [-4.8, -1.6, 0.6], "range": [1.0, 0.8, 0.8], "range_without_RPBE": [1.0, 0.8, 0.8]}}, "backward": {"rev-vdW-DF2_zero_point_change_to_the_top_eV": -0.14, "rev-vdW-DF2_prefactor_over_the_top_at_300_°C_per_s": "5.2e+12", "log10_rate_constant_per_s": {"rev-vdW-DF2": [1.8, 3.7, 5.1], "r²SCAN+rVV10": [0.7, 2.8, 4.3], "optB88-vdW": [1.4, 3.4, 4.8], "RPBE": [1.7, 3.6, 5.0], "range": [1.1, 0.9, 0.8], "range_without_RPBE": [1.1, 0.9, 0.8]}}}, "in_rev-vdW-DF2": {"apart": {"C2H2*": "C to 3 Ru (×2)", "O*": "O to 3 Ru", "CHC*": "C to 3 Ru (×2)", "OH*": "O to 3 Ru"}, "along_the_path": {"before": {"eV_against_the_top_on_the_structures_mesh": -1.66, "parting_C1–H2_Å": 1.1, "forming_H2–O5_Å": 2.78, "bonded": "C to 3 Ru (×2); O to 3 Ru"}, "top": {"eV_against_the_top_on_the_structures_mesh": 0.0, "parting_C1–H2_Å": 1.47, "forming_H2–O5_Å": 1.28, "bonded": "C to 3 Ru (×2); O to 3 Ru"}, "after": {"eV_against_the_top_on_the_structures_mesh": -0.93, "parting_C1–H2_Å": 3.22, "forming_H2–O5_Å": 0.97, "bonded": "C to 3 Ru (×2); O to 3 Ru"}}, "at_the_top": {"bonds_to_the_slab_Å": {"C1–Ru(s)": [2.08, 2.09, 2.14], "C3–Ru(s)": [2.18, 2.21, 2.28], "O5–Ru(s)": [2.04, 2.16, 2.22]}, "own_bonds_Å": {"C1–C3": 1.41, "C3–H4": 1.1}, "bader_charge_e": -1.35, "bader_charges_e": {"C1": -0.59, "H2": 0.43, "C3": -0.36, "H4": 0.1, "O5": -0.93}, "work_function_eV": {"clean": 5.3, "with_it": 5.08}, "d_band_centre_of_the_bonded_atoms_when_clean_eV": -1.46, "largest_move_of_a_slab_atom_Å": 0.13, "wavenumbers_cm-1": "1714i 217 267 270 326 352 437 442 465 738 900 946 1179 1336 3035", "structure_Å": "C1 0.00 0.00 1.36; H2 -0.70 1.19 1.86; C3 0.09 -1.38 1.61; H4 0.08 -1.84 2.61; O5 -1.37 2.21 1.48; Ru(s) -1.37 -0.84 0.04; Ru(s) 1.51 -0.79 0.07; Ru(s) 0.13 1.62 0.05; Ru(s) 0.09 -3.06 0.07; Ru(s) -2.70 1.58 0.05; Ru(s) -1.27 3.91 0.05"}}, "run_times": ["a search for a fragment's poses with the learned potential PET-MAD (68 atoms): 68 s on 16 vCPUs (AMD EPYC).", "a search for a step's saddles with the learned potential PET-MAD (69 atoms): 1,122 s on 16 vCPUs (AMD EPYC).", "rev-vdW-DF2 search for a saddle and its ends in our DFT code, with the learned potential PET-MAD choosing the steps (69 atoms): 365 s on 16 vCPUs (AMD EPYC).", "rev-vdW-DF2 relaxation of a slab in our DFT code (64 atoms): 29 s on 16 vCPUs (AMD EPYC).", "rev-vdW-DF2 single point on a slab in our DFT code, with a search for lower electronic states, 3 runs (64 to 69 atoms): 16 to 310 s each on 16 vCPUs (AMD EPYC).", "r²SCAN+rVV10 single point on a slab in our DFT code, with a search for lower electronic states, 2 runs (64 to 69 atoms): 109 to 130 s each on 16 vCPUs (AMD EPYC).", "optB88-vdW single point on a slab in our DFT code, with a search for lower electronic states, 2 runs (64 to 69 atoms): 32 to 46 s each on 16 vCPUs (AMD EPYC).", "RPBE single point on a slab in our DFT code, with a search for lower electronic states, 2 runs (64 to 69 atoms): 24 to 44 s each on 16 vCPUs (AMD EPYC).", "searches for saddles and their ends with a learned potential, and not DFT (69 atoms): 13 s on one shared H100.", "rev-vdW-DF2 force constants of an adsorbate by finite differences in our DFT code (69 atoms): 424 s on 16 vCPUs (AMD EPYC)."]}